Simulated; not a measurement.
{"formula": "Ag3Bi3SnS8", "space_group": "R-3m", "property": "orbital make-up of the electronic states", "method": {"name": "r²SCAN, with Löwdin's projections of the states", "program": "our DFT code", "known_error": "In our tests on 61 crystals, our DFT code and VASP agreed within 0.05 eV on a centre and 1 point on a share nine times in ten, but another choice of orbitals often changes a share by 10 to 60% of itself, and typically moves a centre by 0.1 eV, or by 0.3 for an early metal's d and 0.7 for a metal's p."}, "notes": ["Our DFT code projects the states on free atoms' orbitals, made orthogonal by Löwdin's method, and our own script averages over energy, so counts and shares are approximate.", "A shell's centre is the mean energy of the middle 80% of its filled states, over all its element's atoms, and its marks are the means around their 10% and 90% points. Its count includes its share of the bonds, so a formally empty shell has one too.", "Energies are from the valence-band top, and states are counted down to −12 eV, or −17 for Bi 6s, Bi 6p, Sn 5s, Sn 5p and S 3p. A shell may have gaps between its marks, so its centre is a mean and needn't be a level. Weight in a distant band can pull a mark far out, and the centre too.", "The shares of the highest filled and the lowest empty state are means over any states that are degenerate with them. Those within 0.3 eV can differ, since a flatter band nearby can outweigh that state.", "The rest of the states lies in shells that aren't named, such as most elements' outer s, or in no orbital, as between the atoms. Most metals' empty p shells aren't projected on, so their neighbours' counts and shares take in part of that weight.", "These states are calculated without spin–orbit coupling, which would split Bi 6p and Sn 5p.", "The remaining notes are on the crystal's structure and ground state.", "r²SCAN puts Cu's and Ag's filled d levels too high, so such a compound's gap is typically 0.6 to 1.1 eV too narrow, and can close.", "With spin–orbit coupling a gap in r²SCAN is usually too narrow, so it needn't be nearer the real one than the gap without."], "structure": {"cell": {"a": 7.962, "c": 19.09}, "sites": [["Ag", "9d", 0.5, 0, 0.5], ["Bi", "9e", 0.5, 0, 0], ["Sn", "3a", 0, 0, 0], ["S", "6c", 0, 0, 0.2481], ["S", "18h", 0.1522, 0.8478, 0.0801]], "relaxed_in": "r²SCAN", "starting_structure": "a calculated one from the Alexandria database"}, "values": {"filled_shells": {"Ag 4d": {"electrons_per_atom": 9.8, "centre_eV": -3.41, "lower_mark_eV": -4.6, "upper_mark_eV": -1.8}, "Bi 6s": {"electrons_per_atom": 2.0, "centre_eV": -10.54, "lower_mark_eV": -14.2, "upper_mark_eV": -3.5}, "Bi 6p": {"electrons_per_atom": 2.2, "centre_eV": null, "lower_mark_eV": null, "upper_mark_eV": -1.7}, "Sn 5s": {"electrons_per_atom": 1.2, "centre_eV": -8.49, "lower_mark_eV": -14.3, "upper_mark_eV": -6.6}, "Sn 5p": {"electrons_per_atom": 2.0, "centre_eV": null, "lower_mark_eV": null, "upper_mark_eV": -2.8}, "S 3p": {"electrons_per_atom": 4.7, "centre_eV": -3.14, "lower_mark_eV": -5.7, "upper_mark_eV": -1.0}}, "shares_within_0.3_eV_of_the_valence_band_top_percent": {"S 3p": 69, "Ag 4d": 19, "Bi 6s": 9, "Bi 6p": 2, "the rest": 2}, "shares_within_0.3_eV_of_the_conduction_band_bottom_percent": {"S 3p": 42, "Sn 5s": 27, "Bi 6p": 13, "Ag 4d": 2, "Sn 5p": 1, "the rest": 14}, "shares_of_the_highest_filled_state_percent": {"S 3p": 69, "Ag 4d": 19, "Bi 6s": 9, "the rest": 2}, "shares_of_the_lowest_empty_state_percent": {"S 3p": 50, "Sn 5s": 35, "Ag 4d": 3, "the rest": 13}}, "ground_state": {"method": "r²SCAN", "program": "our DFT code", "energy_above_hull_meV_per_atom": 8, "magnetic_order": "none"}, "notes_on_the_results": {"notes": ["Part of Bi 6p lies far down, among the s bands, which pull its lower mark down to −12.4 eV, and can pull its centre too, which comes out at −4.79 eV, so neither is given as a value.", "Part of Sn 5p lies far down, among the s bands, which pull its lower mark down to −13.6 eV, and can pull its centre too, which comes out at −6.82 eV, so neither is given as a value."]}, "run_times": {"this_property": ["Our DFT code, r²SCAN single point with density of states (15 atoms, 5×5×5 k-mesh, 9×9×9 k-mesh for the density of states): 19 s on 16 vCPUs (AMD EPYC)."]}}